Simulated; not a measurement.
{"series": "A free film of a compound in the phase monoclinic (P2₁/c) with (111) faces, 5 layers of cations thick, at its crystal's own lattice, with 2 × (O replaced by NH) on each face of the cell", "what_changes": "the compound", "about": "These values are gathered from the members' own records, and the series may have further members that aren't given here. A pair of members is compared in the methods that have both. The methods disagree on it if two put it in opposite orders, each by more than any stated margin, and it's otherwise too close to tell if one is within that margin. Signs are counted likewise. A percentage is null where the mean size is within the margin. Agreement between methods doesn't show that they're right.", "quantities": [{"quantity": "the mean surface energy of its two faces, against free NH3 and H2O at 0 K, in J/m²", "methods_and_checks": ["Single points, in VASP unless another code is named, on r²SCAN+rVV10 structures that the learned potential PET-MAD searched, at 0 K with static nuclei. One-shot HSE06 is HSE06's energy and levels on r²SCAN+rVV10's orbitals, without self-consistency. It hasn't been checked against measurements. A search with twice the effort, from another seed, found a lower form, by over 0.02 J/m², in 3 of 34 films with an ending or moved ions that keep their phase. The largest gain was 0.09 J/m², or 8% of their mean surface energy. The records give the forms so found, but a film with no such start may have missed as much."], "members": [{"member": "HfO2", "r²SCAN+rVV10": 2.353, "r²SCAN": 2.133, "PBEsol": 1.958, "LDA": 2.2, "one-shot HSE06": 1.941}, {"member": "ZrO2", "r²SCAN+rVV10": 2.199, "r²SCAN": 1.997, "PBEsol": 1.855, "LDA": 2.092, "one-shot HSE06": 1.847}, {"member": "Hf0.5Zr0.5O2", "r²SCAN+rVV10": 2.274, "r²SCAN": 2.063, "PBEsol": 1.905, "LDA": 2.144, "one-shot HSE06": 1.893}], "agreement": {"margin": 0.02, "all methods": {"on_each_member's_sign": {"agree": 3, "disagree": 0}, "on_each_pair's_order": {"agree": 3, "disagree": 0}}, "r²SCAN against r²SCAN+rVV10": {"on_each_member's_sign": {"agree": 3, "disagree": 0}, "on_each_pair's_order": {"agree": 3, "disagree": 0}, "mean_difference": -0.211, "mean_absolute_difference_as_percent_of_the_mean_size": 9.3, "mean_absolute_difference_in_changes_between_members_as_percent_of_their_mean_size": 11.7}, "PBEsol against r²SCAN+rVV10": {"on_each_member's_sign": {"agree": 3, "disagree": 0}, "on_each_pair's_order": {"agree": 3, "disagree": 0}, "mean_difference": -0.369, "mean_absolute_difference_as_percent_of_the_mean_size": 16.2, "mean_absolute_difference_in_changes_between_members_as_percent_of_their_mean_size": 33.1}, "LDA against r²SCAN+rVV10": {"on_each_member's_sign": {"agree": 3, "disagree": 0}, "on_each_pair's_order": {"agree": 3, "disagree": 0}, "mean_difference": -0.13, "mean_absolute_difference_as_percent_of_the_mean_size": 5.7, "mean_absolute_difference_in_changes_between_members_as_percent_of_their_mean_size": 29.9}, "one-shot HSE06 against r²SCAN+rVV10": {"on_each_member's_sign": {"agree": 3, "disagree": 0}, "on_each_pair's_order": {"agree": 3, "disagree": 0}, "mean_difference": -0.382, "mean_absolute_difference_as_percent_of_the_mean_size": 16.8, "mean_absolute_difference_in_changes_between_members_as_percent_of_their_mean_size": 39.0}}}, {"quantity": "the film's energy over the compound's usual crystal, against free NH3 and H2O at 0 K, in meV per cation", "methods_and_checks": ["Single points, in VASP unless another code is named, on r²SCAN+rVV10 structures that the learned potential PET-MAD searched, at 0 K with static nuclei. One-shot HSE06 is HSE06's energy and levels on r²SCAN+rVV10's orbitals, without self-consistency. It hasn't been checked against measurements. A search with twice the effort, from another seed, found a lower form, by over 0.02 J/m², in 3 of 34 films with an ending or moved ions that keep their phase. The largest gain was 0.09 J/m², or 8% of their mean surface energy. The records give the forms so found, but a film with no such start may have missed as much."], "members": [{"member": "HfO2", "r²SCAN+rVV10": 713.7, "r²SCAN": 647.0, "PBEsol": 593.8, "LDA": 667.3, "one-shot HSE06": 588.6}, {"member": "ZrO2", "r²SCAN+rVV10": 678.4, "r²SCAN": 616.0, "PBEsol": 572.1, "LDA": 645.3, "one-shot HSE06": 569.7}, {"member": "Hf0.5Zr0.5O2", "r²SCAN+rVV10": 695.2, "r²SCAN": 630.7, "PBEsol": 582.4, "LDA": 655.6, "one-shot HSE06": 578.7}], "agreement": {"margin": 3.0, "all methods": {"on_each_member's_sign": {"agree": 3, "disagree": 0}, "on_each_pair's_order": {"agree": 3, "disagree": 0}}, "r²SCAN against r²SCAN+rVV10": {"on_each_member's_sign": {"agree": 3, "disagree": 0}, "on_each_pair's_order": {"agree": 3, "disagree": 0}, "mean_difference": -64.5, "mean_absolute_difference_as_percent_of_the_mean_size": 9.3, "mean_absolute_difference_in_changes_between_members_as_percent_of_their_mean_size": 12.2}, "PBEsol against r²SCAN+rVV10": {"on_each_member's_sign": {"agree": 3, "disagree": 0}, "on_each_pair's_order": {"agree": 3, "disagree": 0}, "mean_difference": -113.0, "mean_absolute_difference_as_percent_of_the_mean_size": 16.2, "mean_absolute_difference_in_changes_between_members_as_percent_of_their_mean_size": 38.5}, "LDA against r²SCAN+rVV10": {"on_each_member's_sign": {"agree": 3, "disagree": 0}, "on_each_pair's_order": {"agree": 3, "disagree": 0}, "mean_difference": -39.7, "mean_absolute_difference_as_percent_of_the_mean_size": 5.7, "mean_absolute_difference_in_changes_between_members_as_percent_of_their_mean_size": 37.7}, "one-shot HSE06 against r²SCAN+rVV10": {"on_each_member's_sign": {"agree": 3, "disagree": 0}, "on_each_pair's_order": {"agree": 3, "disagree": 0}, "mean_difference": -117.0, "mean_absolute_difference_as_percent_of_the_mean_size": 16.8, "mean_absolute_difference_in_changes_between_members_as_percent_of_their_mean_size": 46.5}}}, {"quantity": "the film's gap, in eV", "methods_and_checks": ["Single points, in VASP unless another code is named, on r²SCAN+rVV10 structures that the learned potential PET-MAD searched, at 0 K with static nuclei. One-shot HSE06 is HSE06's energy and levels on r²SCAN+rVV10's orbitals, without self-consistency. The crystals' ionisation energies in HSE06, one-shot or self-consistent, against 9 from photoemission on oxides and GaN: 7% off on average (our mark is 10%), and 3 are too large in size; the changes between them are 71% off (mark 50%), and 24 of 27 go the right way. This missed our marks. A search with twice the effort, from another seed, found a lower form, by over 0.02 J/m², in 3 of 34 films with an ending or moved ions that keep their phase. The largest gain was 0.09 J/m², or 8% of their mean surface energy. The records give the forms so found, but a film with no such start may have missed as much. With hydrogen on the faces, the levels depend on which of several nearly tied arrangements is lowest. In 33 of our first 94 watered films with several forms, those within 0.1 eV of each other differed by over 0.5 eV in the vacuum's step, and by up to 1.9 eV, or 30% of an ionisation energy. One-shot gaps are wider than self-consistent ones by 10% in TiO2, 32% in CeO2, and within 5% of them in our other compounds that had both."], "members": [{"member": "HfO2", "r²SCAN+rVV10": 4.44, "one-shot HSE06": 5.47}, {"member": "ZrO2", "r²SCAN+rVV10": 4.07, "one-shot HSE06": 5.15}, {"member": "Hf0.5Zr0.5O2", "r²SCAN+rVV10": 4.15, "one-shot HSE06": 5.24}], "agreement": {"margin": 0.05, "one-shot HSE06 against r²SCAN+rVV10": {"on_each_member's_sign": {"agree": 3, "disagree": 0}, "on_each_pair's_order": {"agree": 3, "disagree": 0}, "mean_difference": 1.07, "mean_absolute_difference_as_percent_of_the_mean_size": 25.3, "mean_absolute_difference_in_changes_between_members_as_percent_of_their_mean_size": 16.2}}}, {"quantity": "the crystal's ionisation energy through the film's faces, as their mean, in eV", "methods_and_checks": ["Single points, in VASP unless another code is named, on r²SCAN+rVV10 structures that the learned potential PET-MAD searched, at 0 K with static nuclei. One-shot HSE06 is HSE06's energy and levels on r²SCAN+rVV10's orbitals, without self-consistency. The crystals' ionisation energies in HSE06, one-shot or self-consistent, against 9 from photoemission on oxides and GaN: 7% off on average (our mark is 10%), and 3 are too large in size; the changes between them are 71% off (mark 50%), and 24 of 27 go the right way. This missed our marks. A search with twice the effort, from another seed, found a lower form, by over 0.02 J/m², in 3 of 34 films with an ending or moved ions that keep their phase. The largest gain was 0.09 J/m², or 8% of their mean surface energy. The records give the forms so found, but a film with no such start may have missed as much. With hydrogen on the faces, the levels depend on which of several nearly tied arrangements is lowest. In 33 of our first 94 watered films with several forms, those within 0.1 eV of each other differed by over 0.5 eV in the vacuum's step, and by up to 1.9 eV, or 30% of an ionisation energy. One-shot gaps are wider than self-consistent ones by 10% in TiO2, 32% in CeO2, and within 5% of them in our other compounds that had both."], "members": [{"member": "HfO2", "r²SCAN+rVV10": 6.34, "one-shot HSE06": 7.07}, {"member": "ZrO2", "r²SCAN+rVV10": 6.29, "one-shot HSE06": 7.02}, {"member": "Hf0.5Zr0.5O2", "r²SCAN+rVV10": 6.31, "one-shot HSE06": 7.04}], "agreement": {"margin": 0.05, "one-shot HSE06 against r²SCAN+rVV10": {"on_each_member's_sign": {"agree": 3, "disagree": 0}, "on_each_pair's_order": {"agree": 0, "disagree": 0, "too_close_to_tell": 3}, "mean_difference": 0.73, "mean_absolute_difference_as_percent_of_the_mean_size": 11.6, "mean_absolute_difference_in_changes_between_members_as_percent_of_their_mean_size": null}}}, {"quantity": "the energy of the change from the bare film, against free NH3 and H2O at 0 K, in eV for each (O replaced by NH)", "methods_and_checks": ["Single points, in VASP unless another code is named, on r²SCAN+rVV10 structures that the learned potential PET-MAD searched, at 0 K with static nuclei. One-shot HSE06 is HSE06's energy and levels on r²SCAN+rVV10's orbitals, without self-consistency. It hasn't been checked against measurements. A search with twice the effort, from another seed, found a lower form, by over 0.02 J/m², in 3 of 34 films with an ending or moved ions that keep their phase. The largest gain was 0.09 J/m², or 8% of their mean surface energy. The records give the forms so found, but a film with no such start may have missed as much."], "members": [{"member": "HfO2", "r²SCAN+rVV10": 0.946, "r²SCAN": 0.98, "PBEsol": 0.844, "LDA": 0.843, "one-shot HSE06": 0.895}, {"member": "ZrO2", "r²SCAN+rVV10": 0.98, "r²SCAN": 1.013, "PBEsol": 0.882, "LDA": 0.884, "one-shot HSE06": 0.933}, {"member": "Hf0.5Zr0.5O2", "r²SCAN+rVV10": 0.963, "r²SCAN": 0.997, "PBEsol": 0.864, "LDA": 0.865, "one-shot HSE06": 0.915}], "agreement": {"margin": 0.03, "all methods": {"on_each_member's_sign": {"agree": 3, "disagree": 0}, "on_each_pair's_order": {"agree": 1, "disagree": 0, "too_close_to_tell": 2}}, "r²SCAN against r²SCAN+rVV10": {"on_each_member's_sign": {"agree": 3, "disagree": 0}, "on_each_pair's_order": {"agree": 1, "disagree": 0, "too_close_to_tell": 2}, "mean_difference": 0.0337, "mean_absolute_difference_as_percent_of_the_mean_size": 3.5, "mean_absolute_difference_in_changes_between_members_as_percent_of_their_mean_size": null}, "PBEsol against r²SCAN+rVV10": {"on_each_member's_sign": {"agree": 3, "disagree": 0}, "on_each_pair's_order": {"agree": 1, "disagree": 0, "too_close_to_tell": 2}, "mean_difference": -0.0997, "mean_absolute_difference_as_percent_of_the_mean_size": 10.3, "mean_absolute_difference_in_changes_between_members_as_percent_of_their_mean_size": null}, "LDA against r²SCAN+rVV10": {"on_each_member's_sign": {"agree": 3, "disagree": 0}, "on_each_pair's_order": {"agree": 1, "disagree": 0, "too_close_to_tell": 2}, "mean_difference": -0.099, "mean_absolute_difference_as_percent_of_the_mean_size": 10.3, "mean_absolute_difference_in_changes_between_members_as_percent_of_their_mean_size": null}, "one-shot HSE06 against r²SCAN+rVV10": {"on_each_member's_sign": {"agree": 3, "disagree": 0}, "on_each_pair's_order": {"agree": 1, "disagree": 0, "too_close_to_tell": 2}, "mean_difference": -0.0487, "mean_absolute_difference_as_percent_of_the_mean_size": 5.1, "mean_absolute_difference_in_changes_between_members_as_percent_of_their_mean_size": null}}}, {"quantity": "the mean surface stress, in N/m", "methods_and_checks": ["Single points, in VASP unless another code is named, on r²SCAN+rVV10 structures that the learned potential PET-MAD searched, at 0 K with static nuclei. One-shot HSE06 is HSE06's energy and levels on r²SCAN+rVV10's orbitals, without self-consistency. It hasn't been checked against measurements. A search with twice the effort, from another seed, found a lower form, by over 0.02 J/m², in 3 of 34 films with an ending or moved ions that keep their phase. The largest gain was 0.09 J/m², or 8% of their mean surface energy. The records give the forms so found, but a film with no such start may have missed as much."], "members": [{"member": "HfO2", "r²SCAN+rVV10": 3.05}, {"member": "ZrO2", "r²SCAN+rVV10": 2.7}, {"member": "Hf0.5Zr0.5O2", "r²SCAN+rVV10": 2.85}]}]}